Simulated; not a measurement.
{"formula": "Pa(SO4)2I", "space_group": "P-3m1", "property": "refractive index and optical absorption", "method": {"name": "r²SCAN with spin–orbit coupling, by independent particles, with the shift that would give HSE06's gap without the coupling, and without excitons, local fields or phonons", "program": "dft", "known_error": "In our tests it missed 15 measured gaps of compounds of Tl, Pb or Bi by 0.4 eV on average, mostly too low, and eight refractive indices were 4% too high."}, "notes": ["Each transition is smeared by 0.1 eV, which limits how well an onset is placed.", "Local fields, which are strong in a molecule or a molecular ion, would lower the index most along its bonds, and can halve the birefringence. r²SCAN misplaces the f levels of Pa, so the transitions from or to them are unreliable.", "The remaining notes are on the crystal's structure and ground state.", "Few compounds of Pa have been made, so a missing competing phase is likelier than usual.", "Where empty 5f levels set the gap, that in r²SCAN can be far narrower than a hybrid functional's, and we haven't tested it against measurement.", "With spin–orbit coupling a gap in r²SCAN is usually too narrow, so it needn't be nearer the real one than the gap without."], "caution": "Some of these results are doubtful; see the notes after them.", "values": {"refractive_index_at_long_wavelengths": 2.13, "electronic_permittivity": 4.62, "refractive_index_at_589_nm": 1.96, "refractive_index_at_589_nm_by_polarisation": {"across c": 1.92, "along c": 2.04}, "birefringence_at_long_wavelengths": 0.654, "birefringence_at_589_nm": 0.119, "abbe_number": null, "onset_of_direct_absorption_at_1_per_μm_eV": 1.46, "onset_above_band_gap_eV": 0.05, "onset_of_direct_absorption_at_10_per_μm_eV": 1.67, "direct_absorption_at_589_nm_per_μm": 16, "efficiency_of_an_ideal_solar_cell_0.5_μm_thick_by_direct_absorption_percent": 31.4}, "structure": {"cell": {"a": 6.046, "c": 6.362}, "sites": [["Pa", "1a", 0, 0, 0], ["S", "2d", "1/3", "2/3", 0.2146], ["I", "1b", 0, 0, 0.5], ["O", "2d", "1/3", "2/3", 0.4374], ["O", "6i", 0.202, 0.798, 0.1223]], "relaxed_in": "r²SCAN", "starting_structure": "a calculated one from the Alexandria database"}, "ground_state": {"method": "r²SCAN", "program": "dft", "energy_above_hull_meV_per_atom": 54, "magnetic_order": "none"}, "notes_on_the_results": {"notes": ["Every transition is moved up by 0.69 eV, which without the coupling would make the least direct gap 1.78 eV, as in HSE06. The coupling narrows r²SCAN's least direct gap by 0.36 eV, to 0.73 eV, which the shift makes 1.42 eV. It narrows r²SCAN's band gap by 0.31 eV, and the same change turns the 1.72 eV in HSE06 into 1.41 eV.", "The absorption at 589 nm is rough: near that height above the edge, a sum on this k-mesh without the coupling is up to 20% off the converged absorption. The absorption that is given below without the coupling is the converged one.", "Some polarisation reaches 1 per μm at 1.42 eV, and at 1.52 eV all of them do, a spread of 0.10 eV. By axis, it is first reached at 1.52 eV across c and 1.42 eV along c.", "Up to 8 eV, the mean ε₂, smoothed by 0.1 eV, has peaks of 3.5 at 2.0 eV, 2.6 at 3.7 eV, 1.8 at 5.7 eV and 2.5 at 7.1 eV.", "Light of 589 nm lies above the direct gap, so the index there is the real part of a complex one, which we haven't tested and which can change fast with the wavelength. The mean index doesn't rise from 656 nm to 486, where it is 2.34 and 1.70, so it has no Abbe number.", "The mean indices, the absorption, its onsets and the efficiency are from n and k averaged over the three principal polarisations, whose permittivities are the eigenvalues of the complex tensor. The electronic permittivity is the mean of those eigenvalues in the static limit, and so needn't be the mean index squared. At 589 nm the three polarisations have indices of 1.92, 1.92 and 2.04, and coefficients 4πk/λ of 1.8, 1.8 and 45 per μm. Where the polarisations differ much, a real film or powder can be far from their mean, depending on its grains' size and orientation. Strong transitions at lower photon energies push at least one polarisation's ε₁ near or below zero there. Local fields and those transitions' lifetimes would move and weaken that resonance, so the values at this wavelength are only rough.", "Sunlight (AM1.5G) offers 32.6 mA/cm² above the band gap of 1.41 eV, of which a film 500 nm thick on a mirror, with no reflection at its front, absorbs 30.8. With only the radiative loss of a perfect absorber with that gap, a film's efficiency would be 31.4%.", "Without the coupling, by the same functional and shift, absorption would reach 1 per μm at 1.81 eV, which is 0.09 eV above its band gap of 1.72 eV; at 589 nm the absorption would be 32 per μm and the index 2.35; a film's efficiency would be 24.2%."]}, "run_times": {"this_property": ["r²SCAN single point (12 atoms, 4×4×4 k-mesh): 7 s on 4 vCPUs (Intel Xeon).", "HSE06 single point with band energies (12 atoms, 5×5×5 k-mesh, bands at 5 k-points): 91 s on 16 vCPUs (Intel Xeon).", "r²SCAN+SOC single point with band energies (12 atoms, 4×4×4 k-mesh, with a search for the band edges over many further k-points): 7 s on 16 vCPUs (Intel Xeon).", "r²SCAN+SOC single point with independent-particle optics (12 atoms, 336 k-points, 9,072-point k-mesh for the optics, 108 empty bands): 27 min on 32 vCPUs (Intel Xeon).", "r²SCAN single point with independent-particle optics (12 atoms, 336 k-points, 9,072-point k-mesh for the optics, 99 bands): 1.9 min on 16 vCPUs (Intel Xeon).", "r²SCAN single point with independent-particle optics (12 atoms, 5×5×5 k-mesh, 99 bands, k·p interpolation between the k-points): 42 s on 4 vCPUs (Intel Xeon).", "Together these used 16 vCPU-hours."]}}